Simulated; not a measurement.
{"material": "amorphous Y₀.₉Mg₀.₁O₁.₄₅ on 4H-SiC", "family": "amorphous insulators on GaN and silicon carbide", "design": {"channel": "4H-SiC", "host": "Y", "guest": "Mg", "share": 0.1, "nitrogen": 0}, "what": "one periodic stack of amorphous Y₀.₉Mg₀.₁O₁.₄₅ and 4H-SiC(0001), with two interfaces", "formula": "Mg4Y34C120H24O67Si120", "method": "Quenched from the melt with the learned potential PET-MAD, and partly relaxed in r²SCAN with the channel's inner planes held. The barriers use this stack's line-up, HSE06 edges for the channel, and dielectric-dependent PBE0 edges for the vibrating glass. The channel is two mirrored halves, whose backs are capped with hydrogen and face each other across a gap.", "check_against_measurements": {"summary": "Barriers for holes were compared with 18 photoemission values from three groups, mostly of simple oxides on GaN. A change of insulator within one group's values was 0.63 eV off, against 1.03 eV for predicting no change, but among the metal oxides alone it was hardly better than predicting no change. Barriers for electrons failed the same check (1.6 eV off, no better than no change), and oxynitrides, the interface's own dipole and the other properties are unchecked.", "properties": {"barrier for holes": {"bar": "missed, with an error in a change of 0.63 eV, where 0.5 was allowed and predicting no change gives 1.03", "least_change_taken_as_resolved": "0.65 eV"}}, "failed": {"barrier for electrons": "an error in a change of 1.63 eV, against a bar of 0.50 and 1.60 for predicting no change"}}, "known_limit": "Against 12 measured cases on GaN and SiC, ten of this method's conduction edges were within about 0.8 eV, as often high as low. MgO's was about 3 eV too low, and that of an oxide of Al and Ti 1.5 eV too high. So a change in the barrier for electrons between insulators was no better than predicting none.", "caveats": ["By our own rule, a cell is partly crystallised if its cations' strongest Bragg peak is over half a perfect crystal's. Glassy ones have 0.15 to 0.4 of it, and some lie between.", "The hybrid's gaps of these glasses can miss those of real films by about 2 eV either way. Silica's is 9.9 eV against a measured 8.9 (Afanas'ev and Stesmans, 2000), and MgO's barriers on GaN are 2.3 eV for holes and 0.1 for electrons, against a measured 1.2 and 2.8 (Supardan and colleagues, 2019)."], "quench_ps": 13.8, "partly_crystallised": false, "strongest_bragg_peak_of_the_cations": 0.317, "barriers_ev": {"electrons": -0.436, "holes": 2.822}, "r2scan_gap_at_one_k_point_ev": 1.811, "largest_force_left_ev_angstrom": 0.118, "structure_from_learned_potential": {"lattice_angstrom": [[9.228, 5.328, 0.0], [-9.228, 5.328, 0.0], [0.0, 0.0, 45.172]], "sites_fractional": [["Si", 0.9994, 0.5035, 0.6053], ["Si", 0.1621, 0.8301, 0.6092], ["Si", 0.0021, 0.0023, 0.608], ["Si", 0.1595, 0.3338, 0.6055], ["Si", 0.3303, 0.6678, 0.6073], ["Si", 0.3331, 0.1707, 0.6083], ["Si", 0.494, 0.5004, 0.608], ["Si", 0.6643, 0.8366, 0.6067], ["Si", 0.5007, 0.0029, 0.608], ["Si", 0.668, 0.3364, 0.6072], ["Si", 0.8313, 0.6664, 0.607], ["Si", 0.8298, 0.1666, 0.6073], ["C", 0.1665, 0.669, 0.5925], ["C", 0.3312, 0.0007, 0.5951], ["C", 0.1667, 0.1688, 0.5933], ["C", 0.3294, 0.5006, 0.5928], ["C", 0.4983, 0.8356, 0.5931], ["C", 0.4993, 0.336, 0.5937], ["C", 0.6631, 0.6675, 0.594], ["C", 0.8332, 0.0011, 0.5935], ["C", 0.6647, 0.1673, 0.593], ["C", 0.832, 0.5019, 0.5923], ["C", 0.9993, 0.8341, 0.5935], ["C", 0.9942, 0.3331, 0.5922], ["Si", 0.1669, 0.6675, 0.551], ["Si", 0.3327, 1.0, 0.5521], ["Si", 0.1669, 0.1667, 0.5513], ["Si", 0.3328, 0.5002, 0.5511], ["Si", 0.4997, 0.834, 0.5512], ["Si", 0.4997, 0.3338, 0.5515], ["Si", 0.6659, 0.6667, 0.5515], ["Si", 0.8334, 0.0001, 0.5514], ["Si", 0.6661, 0.1665, 0.5513], ["Si", 0.833, 0.5003, 0.5509], ["Si", 0.0002, 0.8335, 0.5516], ["Si", 0.9986, 0.333, 0.5507], ["C", 0.1667, 0.5, 0.5371], ["C", 0.3333, 0.8333, 0.5371], ["C", 0.1667, 1.0, 0.5371], ["C", 0.3333, 0.3333, 0.5371], ["C", 0.5, 0.6667, 0.5371], ["C", 0.5, 0.1667, 0.5371], ["C", 0.6667, 0.5, 0.5371], ["C", 0.8333, 0.8333, 0.5371], ["C", 0.6667, 1.0, 0.5371], ["C", 0.8333, 0.3333, 0.5371], ["C", 0.0, 0.6667, 0.5371], ["C", 0.0, 0.1667, 0.5371], ["Si", 0.1667, 0.5, 0.4952], ["Si", 0.3333, 0.8333, 0.4952], ["Si", 0.1667, 1.0, 0.4952], ["Si", 0.3333, 0.3333, 0.4952], ["Si", 0.5, 0.6667, 0.4952], ["Si", 0.5, 0.1667, 0.4952], ["Si", 0.6667, 0.5, 0.4952], ["Si", 0.8333, 0.8333, 0.4952], ["Si", 0.6667, 1.0, 0.4952], ["Si", 0.8333, 0.3333, 0.4952], ["Si", 0.0, 0.6667, 0.4952], ["Si", 0.0, 0.1667, 0.4952], ["C", 0.1667, 0.6667, 0.4812], ["C", 0.3333, 0.0, 0.4812], ["C", 0.1667, 0.1667, 0.4812], ["C", 0.3333, 0.5, 0.4812], ["C", 0.5, 0.8333, 0.4812], ["C", 0.5, 0.3333, 0.4812], ["C", 0.6667, 0.6667, 0.4812], ["C", 0.8333, 0.0, 0.4812], ["C", 0.6667, 0.1667, 0.4812], ["C", 0.8333, 0.5, 0.4812], ["C", 0.0, 0.8333, 0.4812], ["C", 0.0, 0.3333, 0.4812], ["Si", 0.1667, 0.6667, 0.4394], ["Si", 0.3333, 0.0, 0.4394], ["Si", 0.1667, 0.1667, 0.4394], ["Si", 0.3333, 0.5, 0.4394], ["Si", 0.5, 0.8333, 0.4394], ["Si", 0.5, 0.3333, 0.4394], ["Si", 0.6667, 0.6667, 0.4394], ["Si", 0.8333, 0.0, 0.4394], ["Si", 0.6667, 0.1667, 0.4394], ["Si", 0.8333, 0.5, 0.4394], ["Si", 0.0, 0.8333, 0.4394], ["Si", 0.0, 0.3333, 0.4394], ["C", 1.0, 0.5, 0.4256], ["C", 0.1667, 0.8333, 0.4256], ["C", 0.0, 0.0, 0.4256], ["C", 0.1667, 0.3333, 0.4256], ["C", 0.3333, 0.6667, 0.4256], ["C", 0.3333, 0.1667, 0.4256], ["C", 0.5, 0.5, 0.4256], ["C", 0.6667, 0.8333, 0.4256], ["C", 0.5, 1.0, 0.4256], ["C", 0.6667, 0.3333, 0.4256], ["C", 0.8333, 0.6667, 0.4256], ["C", 0.8333, 0.1667, 0.4256], ["Si", 1.0, 0.5, 0.3837], ["Si", 0.1667, 0.8333, 0.3837], ["Si", 0.0, 0.0, 0.3837], ["Si", 0.1667, 0.3333, 0.3837], ["Si", 0.3333, 0.6667, 0.3837], ["Si", 0.3333, 0.1667, 0.3837], ["Si", 0.5, 0.5, 0.3837], ["Si", 0.6667, 0.8333, 0.3837], ["Si", 0.5, 1.0, 0.3837], ["Si", 0.6667, 0.3333, 0.3837], ["Si", 0.8333, 0.6667, 0.3837], ["Si", 0.8333, 0.1667, 0.3837], ["C", 0.1667, 0.6667, 0.3697], ["C", 0.3333, 0.0, 0.3697], ["C", 0.1667, 0.1667, 0.3697], ["C", 0.3333, 0.5, 0.3697], ["C", 0.5, 0.8333, 0.3697], ["C", 0.5, 0.3333, 0.3697], ["C", 0.6667, 0.6667, 0.3697], ["C", 0.8333, 0.0, 0.3697], ["C", 0.6667, 0.1667, 0.3697], ["C", 0.8333, 0.5, 0.3697], ["C", 0.0, 0.8333, 0.3697], ["C", 0.0, 0.3333, 0.3697], ["H", 0.1667, 0.6667, 0.3461], ["H", 0.3333, 0.0, 0.3461], ["H", 0.1667, 0.1667, 0.3461], ["H", 0.3333, 0.5, 0.3461], ["H", 0.5, 0.8333, 0.3461], ["H", 0.5, 0.3333, 0.3461], ["H", 0.6667, 0.6667, 0.3461], ["H", 0.8333, 0.0, 0.3461], ["H", 0.6667, 0.1667, 0.3461], ["H", 0.8333, 0.5, 0.3461], ["H", 0.0, 0.8333, 0.3461], ["H", 0.0, 0.3333, 0.3461], ["Si", 0.0019, 0.5025, 0.9991], ["Si", 0.1709, 0.8363, 0.0002], ["Si", 0.006, 0.9992, 0.0014], ["Si", 0.1703, 0.3356, 0.999], ["Si", 0.3345, 0.6664, 0.9994], ["Si", 0.3362, 0.1701, 0.0006], ["Si", 0.5033, 0.5008, 0.0006], ["Si", 0.6697, 0.832, 0.0011], ["Si", 0.5003, 0.9969, 0.9996], ["Si", 0.6651, 0.3305, 0.9993], ["Si", 0.8369, 0.6686, 0.9994], ["Si", 0.8337, 0.164, 0.0], ["C", 0.1683, 0.6673, 0.0134], ["C", 0.3364, 0.0025, 0.0139], ["C", 0.1691, 0.1694, 0.0141], ["C", 0.3352, 0.5007, 0.0136], ["C", 0.5014, 0.8316, 0.0138], ["C", 0.5025, 0.3343, 0.0143], ["C", 0.6698, 0.6666, 0.0142], ["C", 0.8368, 1.0, 0.014], ["C", 0.6678, 0.1653, 0.0133], ["C", 0.8337, 0.4989, 0.0128], ["C", 0.0029, 0.8324, 0.0145], ["C", 0.0012, 0.3338, 0.0125], ["Si", 0.1668, 0.6667, 0.0555], ["Si", 0.3339, 0.0005, 0.0557], ["Si", 0.1672, 0.1675, 0.0559], ["Si", 0.3335, 0.5001, 0.0555], ["Si", 0.4999, 0.8328, 0.0557], ["Si", 0.5006, 0.3335, 0.0559], ["Si", 0.6672, 0.6665, 0.0559], ["Si", 0.8339, 0.0001, 0.0559], ["Si", 0.6668, 0.1665, 0.0555], ["Si", 0.8333, 0.4998, 0.0552], ["Si", 0.0004, 0.8329, 0.056], ["Si", 0.0002, 0.3336, 0.0552], ["C", 0.1667, 0.5, 0.0696], ["C", 0.3333, 0.8333, 0.0696], ["C", 0.1667, 1.0, 0.0696], ["C", 0.3333, 0.3333, 0.0696], ["C", 0.5, 0.6667, 0.0696], ["C", 0.5, 0.1667, 0.0696], ["C", 0.6667, 0.5, 0.0696], ["C", 0.8333, 0.8333, 0.0696], ["C", 0.6667, 1.0, 0.0696], ["C", 0.8333, 0.3333, 0.0696], ["C", 0.0, 0.6667, 0.0696], ["C", 0.0, 0.1667, 0.0696], ["Si", 0.1667, 0.5, 0.1115], ["Si", 0.3333, 0.8333, 0.1115], ["Si", 0.1667, 1.0, 0.1115], ["Si", 0.3333, 0.3333, 0.1115], ["Si", 0.5, 0.6667, 0.1115], ["Si", 0.5, 0.1667, 0.1115], ["Si", 0.6667, 0.5, 0.1115], ["Si", 0.8333, 0.8333, 0.1115], ["Si", 0.6667, 1.0, 0.1115], ["Si", 0.8333, 0.3333, 0.1115], ["Si", 0.0, 0.6667, 0.1115], ["Si", 0.0, 0.1667, 0.1115], ["C", 0.1667, 0.6667, 0.1254], ["C", 0.3333, 0.0, 0.1254], ["C", 0.1667, 0.1667, 0.1254], ["C", 0.3333, 0.5, 0.1254], ["C", 0.5, 0.8333, 0.1254], ["C", 0.5, 0.3333, 0.1254], ["C", 0.6667, 0.6667, 0.1254], ["C", 0.8333, 0.0, 0.1254], ["C", 0.6667, 0.1667, 0.1254], ["C", 0.8333, 0.5, 0.1254], ["C", 0.0, 0.8333, 0.1254], ["C", 0.0, 0.3333, 0.1254], ["Si", 0.1667, 0.6667, 0.1672], ["Si", 0.3333, 0.0, 0.1672], ["Si", 0.1667, 0.1667, 0.1672], ["Si", 0.3333, 0.5, 0.1672], ["Si", 0.5, 0.8333, 0.1672], ["Si", 0.5, 0.3333, 0.1672], ["Si", 0.6667, 0.6667, 0.1672], ["Si", 0.8333, 0.0, 0.1672], ["Si", 0.6667, 0.1667, 0.1672], ["Si", 0.8333, 0.5, 0.1672], ["Si", 0.0, 0.8333, 0.1672], ["Si", 0.0, 0.3333, 0.1672], ["C", 1.0, 0.5, 0.181], ["C", 0.1667, 0.8333, 0.181], ["C", 0.0, 0.0, 0.181], ["C", 0.1667, 0.3333, 0.181], ["C", 0.3333, 0.6667, 0.181], ["C", 0.3333, 0.1667, 0.181], ["C", 0.5, 0.5, 0.181], ["C", 0.6667, 0.8333, 0.181], ["C", 0.5, 1.0, 0.181], ["C", 0.6667, 0.3333, 0.181], ["C", 0.8333, 0.6667, 0.181], ["C", 0.8333, 0.1667, 0.181], ["Si", 1.0, 0.5, 0.223], ["Si", 0.1667, 0.8333, 0.223], ["Si", 0.0, 0.0, 0.223], ["Si", 0.1667, 0.3333, 0.223], ["Si", 0.3333, 0.6667, 0.223], ["Si", 0.3333, 0.1667, 0.223], ["Si", 0.5, 0.5, 0.223], ["Si", 0.6667, 0.8333, 0.223], ["Si", 0.5, 1.0, 0.223], ["Si", 0.6667, 0.3333, 0.223], ["Si", 0.8333, 0.6667, 0.223], ["Si", 0.8333, 0.1667, 0.223], ["C", 0.1667, 0.6667, 0.2369], ["C", 0.3333, 0.0, 0.2369], ["C", 0.1667, 0.1667, 0.2369], ["C", 0.3333, 0.5, 0.2369], ["C", 0.5, 0.8333, 0.2369], ["C", 0.5, 0.3333, 0.2369], ["C", 0.6667, 0.6667, 0.2369], ["C", 0.8333, 0.0, 0.2369], ["C", 0.6667, 0.1667, 0.2369], ["C", 0.8333, 0.5, 0.2369], ["C", 0.0, 0.8333, 0.2369], ["C", 0.0, 0.3333, 0.2369], ["H", 0.1667, 0.6667, 0.2606], ["H", 0.3333, 0.0, 0.2606], ["H", 0.1667, 0.1667, 0.2606], ["H", 0.3333, 0.5, 0.2606], ["H", 0.5, 0.8333, 0.2606], ["H", 0.5, 0.3333, 0.2606], ["H", 0.6667, 0.6667, 0.2606], ["H", 0.8333, 0.0, 0.2606], ["H", 0.6667, 0.1667, 0.2606], ["H", 0.8333, 0.5, 0.2606], ["H", 0.0, 0.8333, 0.2606], ["H", 0.0, 0.3333, 0.2606], ["O", 0.0059, 0.0036, 0.644], ["O", 0.8935, 0.1802, 0.857], ["O", 0.5331, 0.0245, 0.8437], ["Y", 0.4614, 0.9707, 0.7317], ["O", 0.2512, 0.5913, 0.8096], ["O", 0.0598, 0.628, 0.8511], ["Mg", 0.3336, 0.8367, 0.6662], ["O", 0.8694, 0.3913, 0.8169], ["O", 0.3551, 0.7389, 0.9022], ["Y", 0.4191, 0.1374, 0.8544], ["Y", 0.11, 0.2017, 0.8625], ["Y", 0.8376, 0.842, 0.6703], ["O", 0.4996, 0.7352, 0.8444], ["O", 0.0087, 0.5074, 0.9622], ["Y", 0.146, 0.974, 0.7152], ["O", 0.1074, 0.8256, 0.905], ["O", 0.9065, 0.2223, 0.7565], ["O", 0.14, 0.3314, 0.6416], ["O", 0.3555, 0.4322, 0.7584], ["Y", 0.8021, 0.9751, 0.7463], ["O", 0.8031, 0.5033, 0.7653], ["O", 0.6594, 0.842, 0.644], ["O", 0.6529, 0.3214, 0.9628], ["O", 0.7877, 0.3198, 0.9125], ["O", 0.1167, 0.2349, 0.8101], ["Y", 0.5876, 0.1363, 0.9286], ["Y", 0.0593, 0.632, 0.8038], ["O", 0.7853, 0.7984, 0.856], ["Y", 0.6069, 0.5608, 0.8635], ["O", 0.8118, 0.5831, 0.8863], ["O", 0.2636, 0.2102, 0.7132], ["O", 0.6485, 0.1251, 0.704], ["O", 0.1686, 0.0365, 0.8511], ["O", 0.4743, 0.5018, 0.6444], ["Y", 0.8637, 0.4143, 0.8676], ["O", 0.4062, 0.164, 0.9066], ["Y", 0.7632, 0.5916, 0.7229], ["Y", 0.5083, 0.7276, 0.9306], ["Y", 0.9728, 0.3489, 0.6716], ["Y", 0.7744, 0.3121, 0.7356], ["O", 0.3918, 0.231, 0.8043], ["O", 0.62, 0.3491, 0.853], ["O", 0.0034, 0.5106, 0.6413], ["O", 0.4991, 0.9898, 0.9638], ["O", 0.825, 0.1636, 0.6438], ["O", 0.3337, 0.1802, 0.9643], ["O", 0.0149, 0.9939, 0.9652], ["Y", 0.4855, 0.6591, 0.7341], ["O", 0.5352, 0.5436, 0.91], ["O", 0.6112, 0.6465, 0.698], ["Y", 0.1827, 0.0084, 0.9323], ["O", 0.8946, 0.4746, 0.7001], ["O", 0.5052, 0.4999, 0.9643], ["O", 0.1537, 0.3891, 0.7013], ["Y", 0.2927, 0.3351, 0.6713], ["Y", 0.6864, 0.9494, 0.8594], ["Mg", 0.6796, 0.0137, 0.6708], ["Y", 0.6562, 0.3663, 0.8027], ["O", 0.5902, 0.1912, 0.7663], ["O", 0.9547, 0.7699, 0.7007], ["O", 0.672, 0.3351, 0.6429], ["Y", 0.991, 0.3365, 0.9331], ["O", 0.5077, 0.0045, 0.6452], ["Y", 0.341, 0.4304, 0.8083], ["O", 0.9706, 0.7886, 0.8101], ["Y", 0.8989, 0.2038, 0.8069], ["O", 0.8391, 0.6706, 0.9634], ["O", 0.3376, 0.6767, 0.6434], ["O", 0.0782, 0.1509, 0.9123], ["O", 0.3404, 0.1857, 0.6451], ["O", 0.1754, 0.3425, 0.9622], ["Y", 0.426, 0.2553, 0.7501], ["O", 0.8218, 0.9966, 0.7001], ["O", 0.4455, 0.7877, 0.6998], ["O", 0.833, 0.154, 0.9628], ["Y", 0.1307, 0.2783, 0.7415], ["O", 0.156, 0.8107, 0.6454], ["Y", 0.8533, 0.9925, 0.9368], ["Y", 0.5218, 0.1992, 0.6745], ["O", 0.2523, 0.8603, 0.8067], ["O", 0.0322, 0.0342, 0.7547], ["Y", 0.1688, 0.0101, 0.7966], ["Y", 0.3498, 0.3462, 0.9327], ["Y", 0.4463, 0.8476, 0.8075], ["O", 0.8336, 0.6663, 0.6431], ["O", 0.3326, 0.6676, 0.9629], ["Y", 0.9954, 0.7926, 0.8629], ["O", 0.3133, 0.4146, 0.8596], ["O", 0.6693, 0.954, 0.9089], ["O", 0.5863, 0.3541, 0.7155], ["O", 0.7127, 0.7373, 0.7546], ["Mg", 0.9753, 0.643, 0.6672], ["Y", 0.7579, 0.762, 0.8033], ["Y", 0.1717, 0.6898, 0.93], ["O", 0.5203, 0.8456, 0.7614], ["Mg", 0.4973, 0.6798, 0.6657], ["O", 0.6793, 0.8332, 0.9647], ["Y", 0.7251, 0.5121, 0.9317], ["Y", 0.2662, 0.6062, 0.8625], ["O", 0.0912, 0.4805, 0.8977], ["O", 0.75, 0.968, 0.8052], ["O", 0.1788, 0.8456, 0.9641], ["O", 0.2862, 0.0138, 0.7533], ["O", 0.591, 0.5389, 0.8134], ["O", 0.334, 0.9813, 0.6951]]}, "structure_after_r2scan": {"lattice_angstrom": [[9.228, 5.328, 0.0], [-9.228, 5.328, 0.0], [0.0, 0.0, 45.172]], "sites_fractional": [["Si", 0.9998, 0.5025, 0.605], ["Si", 0.1624, 0.8293, 0.6087], ["Si", 0.0021, 0.0015, 0.6077], ["Si", 0.1606, 0.3333, 0.6053], ["Si", 0.3307, 0.6669, 0.6068], ["Si", 0.3337, 0.1696, 0.6079], ["Si", 0.4945, 0.4994, 0.6075], ["Si", 0.6647, 0.8356, 0.6063], ["Si", 0.5012, 0.002, 0.6075], ["Si", 0.6684, 0.3356, 0.6069], ["Si", 0.8314, 0.6655, 0.6066], ["Si", 0.8303, 0.1658, 0.6069], ["C", 0.1667, 0.6681, 0.5923], ["C", 0.3315, 1.0, 0.595], ["C", 0.167, 0.1681, 0.5933], ["C", 0.3299, 0.5, 0.5927], ["C", 0.4988, 0.8349, 0.593], ["C", 0.4998, 0.3352, 0.5935], ["C", 0.6635, 0.6668, 0.5938], ["C", 0.8335, 0.0005, 0.5934], ["C", 0.6653, 0.1668, 0.5929], ["C", 0.8324, 0.5012, 0.5922], ["C", 0.9994, 0.8335, 0.5934], ["C", 0.9951, 0.3326, 0.5922], ["Si", 0.1669, 0.6672, 0.5509], ["Si", 0.3328, 0.9998, 0.5519], ["Si", 0.167, 0.1666, 0.5512], ["Si", 0.3327, 0.5, 0.551], ["Si", 0.4998, 0.8338, 0.5511], ["Si", 0.4998, 0.3337, 0.5514], ["Si", 0.6659, 0.6665, 0.5514], ["Si", 0.8334, 0.9999, 0.5513], ["Si", 0.6663, 0.1664, 0.5511], ["Si", 0.833, 0.5002, 0.5508], ["Si", 0.0002, 0.8333, 0.5515], ["Si", 0.9987, 0.3329, 0.5507], ["C", 0.1667, 0.5, 0.5371], ["C", 0.3333, 0.8333, 0.5371], ["C", 0.1667, 1.0, 0.5371], ["C", 0.3333, 0.3333, 0.5371], ["C", 0.5, 0.6667, 0.5371], ["C", 0.5, 0.1667, 0.5371], ["C", 0.6667, 0.5, 0.5371], ["C", 0.8333, 0.8333, 0.5371], ["C", 0.6667, 1.0, 0.5371], ["C", 0.8333, 0.3333, 0.5371], ["C", 0.0, 0.6667, 0.5371], ["C", 0.0, 0.1667, 0.5371], ["Si", 0.1667, 0.5, 0.4952], ["Si", 0.3333, 0.8333, 0.4952], ["Si", 0.1667, 1.0, 0.4952], ["Si", 0.3333, 0.3333, 0.4952], ["Si", 0.5, 0.6667, 0.4952], ["Si", 0.5, 0.1667, 0.4952], ["Si", 0.6667, 0.5, 0.4952], ["Si", 0.8333, 0.8333, 0.4952], ["Si", 0.6667, 1.0, 0.4952], ["Si", 0.8333, 0.3333, 0.4952], ["Si", 0.0, 0.6667, 0.4952], ["Si", 0.0, 0.1667, 0.4952], ["C", 0.1667, 0.6667, 0.4812], ["C", 0.3333, 0.0, 0.4812], ["C", 0.1667, 0.1667, 0.4812], ["C", 0.3333, 0.5, 0.4812], ["C", 0.5, 0.8333, 0.4812], ["C", 0.5, 0.3333, 0.4812], ["C", 0.6667, 0.6667, 0.4812], ["C", 0.8333, 0.0, 0.4812], ["C", 0.6667, 0.1667, 0.4812], ["C", 0.8333, 0.5, 0.4812], ["C", 0.0, 0.8333, 0.4812], ["C", 0.0, 0.3333, 0.4812], ["Si", 0.1667, 0.6667, 0.4394], ["Si", 0.3333, 0.0, 0.4394], ["Si", 0.1667, 0.1667, 0.4394], ["Si", 0.3333, 0.5, 0.4394], ["Si", 0.5, 0.8333, 0.4394], ["Si", 0.5, 0.3333, 0.4394], ["Si", 0.6667, 0.6667, 0.4394], ["Si", 0.8333, 0.0, 0.4394], ["Si", 0.6667, 0.1667, 0.4394], ["Si", 0.8333, 0.5, 0.4394], ["Si", 0.0, 0.8333, 0.4394], ["Si", 0.0, 0.3333, 0.4394], ["C", 1.0, 0.5, 0.4256], ["C", 0.1667, 0.8333, 0.4256], ["C", 0.0, 0.0, 0.4256], ["C", 0.1667, 0.3333, 0.4256], ["C", 0.3333, 0.6667, 0.4256], ["C", 0.3333, 0.1667, 0.4256], ["C", 0.5, 0.5, 0.4256], ["C", 0.6667, 0.8333, 0.4256], ["C", 0.5, 1.0, 0.4256], ["C", 0.6667, 0.3333, 0.4256], ["C", 0.8333, 0.6667, 0.4256], ["C", 0.8333, 0.1667, 0.4256], ["Si", 1.0, 0.5, 0.3837], ["Si", 0.1667, 0.8333, 0.3837], ["Si", 0.0, 0.0, 0.3837], ["Si", 0.1667, 0.3333, 0.3837], ["Si", 0.3333, 0.6667, 0.3837], ["Si", 0.3333, 0.1667, 0.3837], ["Si", 0.5, 0.5, 0.3837], ["Si", 0.6667, 0.8333, 0.3837], ["Si", 0.5, 1.0, 0.3837], ["Si", 0.6667, 0.3333, 0.3837], ["Si", 0.8333, 0.6667, 0.3837], ["Si", 0.8333, 0.1667, 0.3837], ["C", 0.1667, 0.6667, 0.3697], ["C", 0.3333, 0.0, 0.3697], ["C", 0.1667, 0.1667, 0.3697], ["C", 0.3333, 0.5, 0.3697], ["C", 0.5, 0.8333, 0.3697], ["C", 0.5, 0.3333, 0.3697], ["C", 0.6667, 0.6667, 0.3697], ["C", 0.8333, 0.0, 0.3697], ["C", 0.6667, 0.1667, 0.3697], ["C", 0.8333, 0.5, 0.3697], ["C", 0.0, 0.8333, 0.3697], ["C", 0.0, 0.3333, 0.3697], ["H", 0.1667, 0.6667, 0.3461], ["H", 0.3333, 0.0, 0.3461], ["H", 0.1667, 0.1667, 0.3461], ["H", 0.3333, 0.5, 0.3461], ["H", 0.5, 0.8333, 0.3461], ["H", 0.5, 0.3333, 0.3461], ["H", 0.6667, 0.6667, 0.3461], ["H", 0.8333, 0.0, 0.3461], ["H", 0.6667, 0.1667, 0.3461], ["H", 0.8333, 0.5, 0.3461], ["H", 0.0, 0.8333, 0.3461], ["H", 0.0, 0.3333, 0.3461], ["Si", 0.0007, 0.5014, 0.9987], ["Si", 0.1691, 0.8343, 0.0001], ["Si", 0.005, 0.9976, 0.0012], ["Si", 0.1694, 0.3341, 0.9989], ["Si", 0.3333, 0.6653, 0.9996], ["Si", 0.335, 0.1684, 0.0006], ["Si", 0.501, 0.5006, 0.0004], ["Si", 0.6688, 0.8312, 0.0012], ["Si", 0.4985, 0.9953, 0.9995], ["Si", 0.6636, 0.3295, 0.999], ["Si", 0.8349, 0.6672, 0.999], ["Si", 0.8321, 0.1627, 0.9997], ["C", 0.1671, 0.666, 0.0133], ["C", 0.3349, 0.0009, 0.0138], ["C", 0.1681, 0.1679, 0.014], ["C", 0.3335, 0.4995, 0.0137], ["C", 0.5006, 0.8309, 0.0138], ["C", 0.5013, 0.3338, 0.0139], ["C", 0.6684, 0.6655, 0.0141], ["C", 0.8363, 0.9994, 0.0138], ["C", 0.6666, 0.1643, 0.013], ["C", 0.8326, 0.4979, 0.0125], ["C", 0.0013, 0.8307, 0.0142], ["C", 0.0002, 0.3327, 0.0121], ["Si", 0.1665, 0.6664, 0.0554], ["Si", 0.3336, 0.0002, 0.0556], ["Si", 0.167, 0.1672, 0.0557], ["Si", 0.3332, 0.4998, 0.0556], ["Si", 0.4997, 0.8326, 0.0556], ["Si", 0.5004, 0.3334, 0.0557], ["Si", 0.667, 0.6662, 0.0558], ["Si", 0.8338, 0.0, 0.0558], ["Si", 0.6665, 0.1663, 0.0553], ["Si", 0.8331, 0.4996, 0.0551], ["Si", 1.0, 0.8324, 0.0558], ["Si", 1.0, 0.3332, 0.0551], ["C", 0.1667, 0.5, 0.0696], ["C", 0.3333, 0.8333, 0.0696], ["C", 0.1667, 1.0, 0.0696], ["C", 0.3333, 0.3333, 0.0696], ["C", 0.5, 0.6667, 0.0696], ["C", 0.5, 0.1667, 0.0696], ["C", 0.6667, 0.5, 0.0696], ["C", 0.8333, 0.8333, 0.0696], ["C", 0.6667, 1.0, 0.0696], ["C", 0.8333, 0.3333, 0.0696], ["C", 0.0, 0.6667, 0.0696], ["C", 0.0, 0.1667, 0.0696], ["Si", 0.1667, 0.5, 0.1115], ["Si", 0.3333, 0.8333, 0.1115], ["Si", 0.1667, 1.0, 0.1115], ["Si", 0.3333, 0.3333, 0.1115], ["Si", 0.5, 0.6667, 0.1115], ["Si", 0.5, 0.1667, 0.1115], ["Si", 0.6667, 0.5, 0.1115], ["Si", 0.8333, 0.8333, 0.1115], ["Si", 0.6667, 1.0, 0.1115], ["Si", 0.8333, 0.3333, 0.1115], ["Si", 0.0, 0.6667, 0.1115], ["Si", 0.0, 0.1667, 0.1115], ["C", 0.1667, 0.6667, 0.1254], ["C", 0.3333, 0.0, 0.1254], ["C", 0.1667, 0.1667, 0.1254], ["C", 0.3333, 0.5, 0.1254], ["C", 0.5, 0.8333, 0.1254], ["C", 0.5, 0.3333, 0.1254], ["C", 0.6667, 0.6667, 0.1254], ["C", 0.8333, 0.0, 0.1254], ["C", 0.6667, 0.1667, 0.1254], ["C", 0.8333, 0.5, 0.1254], ["C", 0.0, 0.8333, 0.1254], ["C", 0.0, 0.3333, 0.1254], ["Si", 0.1667, 0.6667, 0.1672], ["Si", 0.3333, 0.0, 0.1672], ["Si", 0.1667, 0.1667, 0.1672], ["Si", 0.3333, 0.5, 0.1672], ["Si", 0.5, 0.8333, 0.1672], ["Si", 0.5, 0.3333, 0.1672], ["Si", 0.6667, 0.6667, 0.1672], ["Si", 0.8333, 0.0, 0.1672], ["Si", 0.6667, 0.1667, 0.1672], ["Si", 0.8333, 0.5, 0.1672], ["Si", 0.0, 0.8333, 0.1672], ["Si", 0.0, 0.3333, 0.1672], ["C", 1.0, 0.5, 0.181], ["C", 0.1667, 0.8333, 0.181], ["C", 0.0, 0.0, 0.181], ["C", 0.1667, 0.3333, 0.181], ["C", 0.3333, 0.6667, 0.181], ["C", 0.3333, 0.1667, 0.181], ["C", 0.5, 0.5, 0.181], ["C", 0.6667, 0.8333, 0.181], ["C", 0.5, 1.0, 0.181], ["C", 0.6667, 0.3333, 0.181], ["C", 0.8333, 0.6667, 0.181], ["C", 0.8333, 0.1667, 0.181], ["Si", 1.0, 0.5, 0.223], ["Si", 0.1667, 0.8333, 0.223], ["Si", 0.0, 0.0, 0.223], ["Si", 0.1667, 0.3333, 0.223], ["Si", 0.3333, 0.6667, 0.223], ["Si", 0.3333, 0.1667, 0.223], ["Si", 0.5, 0.5, 0.223], ["Si", 0.6667, 0.8333, 0.223], ["Si", 0.5, 1.0, 0.223], ["Si", 0.6667, 0.3333, 0.223], ["Si", 0.8333, 0.6667, 0.223], ["Si", 0.8333, 0.1667, 0.223], ["C", 0.1667, 0.6667, 0.2369], ["C", 0.3333, 0.0, 0.2369], ["C", 0.1667, 0.1667, 0.2369], ["C", 0.3333, 0.5, 0.2369], ["C", 0.5, 0.8333, 0.2369], ["C", 0.5, 0.3333, 0.2369], ["C", 0.6667, 0.6667, 0.2369], ["C", 0.8333, 0.0, 0.2369], ["C", 0.6667, 0.1667, 0.2369], ["C", 0.8333, 0.5, 0.2369], ["C", 0.0, 0.8333, 0.2369], ["C", 0.0, 0.3333, 0.2369], ["H", 0.1667, 0.6667, 0.2606], ["H", 0.3333, 0.0, 0.2606], ["H", 0.1667, 0.1667, 0.2606], ["H", 0.3333, 0.5, 0.2606], ["H", 0.5, 0.8333, 0.2606], ["H", 0.5, 0.3333, 0.2606], ["H", 0.6667, 0.6667, 0.2606], ["H", 0.8333, 0.0, 0.2606], ["H", 0.6667, 0.1667, 0.2606], ["H", 0.8333, 0.5, 0.2606], ["H", 0.0, 0.8333, 0.2606], ["H", 0.0, 0.3333, 0.2606], ["O", 0.0048, 0.0016, 0.6437], ["O", 0.8932, 0.1692, 0.8564], ["O", 0.532, 0.0134, 0.8434], ["Y", 0.4636, 0.9669, 0.7312], ["O", 0.2539, 0.5835, 0.8092], ["O", 0.0649, 0.622, 0.8504], ["Mg", 0.3346, 0.8349, 0.6654], ["O", 0.8716, 0.3845, 0.8167], ["O", 0.3564, 0.7268, 0.9024], ["Y", 0.4219, 0.1303, 0.855], ["Y", 0.1104, 0.192, 0.8619], ["Y", 0.8391, 0.84, 0.6697], ["O", 0.5023, 0.7241, 0.844], ["O", 0.006, 0.5052, 0.9616], ["Y", 0.1477, 0.9697, 0.7146], ["O", 0.1131, 0.8223, 0.9042], ["O", 0.9082, 0.2184, 0.7563], ["O", 0.1432, 0.3308, 0.6416], ["O", 0.3564, 0.4264, 0.7582], ["Y", 0.8035, 0.9703, 0.7464], ["O", 0.8031, 0.4973, 0.7648], ["O", 0.661, 0.8402, 0.6438], ["O", 0.6521, 0.3196, 0.9623], ["O", 0.7895, 0.3159, 0.9121], ["O", 0.1171, 0.2298, 0.81], ["Y", 0.5905, 0.1322, 0.9291], ["Y", 0.0623, 0.6235, 0.8032], ["O", 0.7901, 0.7933, 0.8552], ["Y", 0.6115, 0.5561, 0.8631], ["O", 0.8174, 0.5786, 0.8853], ["O", 0.2629, 0.205, 0.7129], ["O", 0.6504, 0.122, 0.7037], ["O", 0.1728, 0.0298, 0.8496], ["O", 0.475, 0.4997, 0.644], ["Y", 0.8673, 0.4086, 0.8674], ["O", 0.4079, 0.1567, 0.9062], ["Y", 0.7633, 0.5867, 0.7221], ["Y", 0.5092, 0.7166, 0.9319], ["Y", 0.9756, 0.3469, 0.6709], ["Y", 0.7768, 0.3086, 0.7349], ["O", 0.3933, 0.2263, 0.8032], ["O", 0.622, 0.3418, 0.8525], ["O", 0.0032, 0.5077, 0.6412], ["O", 0.495, 0.9863, 0.9636], ["O", 0.8265, 0.163, 0.6435], ["O", 0.3336, 0.1767, 0.9641], ["O", 0.0145, 0.9919, 0.965], ["Y", 0.485, 0.6535, 0.7335], ["O", 0.5405, 0.5361, 0.9094], ["O", 0.6091, 0.6399, 0.6975], ["Y", 0.1825, 0.0029, 0.9326], ["O", 0.8968, 0.4731, 0.7], ["O", 0.4988, 0.5027, 0.964], ["O", 0.155, 0.3857, 0.7016], ["Y", 0.2958, 0.3337, 0.6707], ["Y", 0.6869, 0.9399, 0.8594], ["Mg", 0.6818, 0.0123, 0.6701], ["Y", 0.6582, 0.3589, 0.8022], ["O", 0.5925, 0.187, 0.7657], ["O", 0.9551, 0.7665, 0.7004], ["O", 0.6727, 0.3335, 0.6426], ["Y", 0.9929, 0.3338, 0.9336], ["O", 0.5086, 0.0035, 0.6448], ["Y", 0.3435, 0.4224, 0.8083], ["O", 0.9731, 0.7788, 0.8096], ["Y", 0.8993, 0.1958, 0.8067], ["O", 0.8353, 0.6678, 0.9627], ["O", 0.3387, 0.6756, 0.643], ["O", 0.0795, 0.1433, 0.9117], ["O", 0.3418, 0.1842, 0.6449], ["O", 0.1746, 0.3387, 0.962], ["Y", 0.4268, 0.2502, 0.7496], ["O", 0.8217, 0.9924, 0.7003], ["O", 0.4461, 0.7841, 0.6996], ["O", 0.83, 0.1518, 0.9622], ["Y", 0.132, 0.273, 0.7411], ["O", 0.1566, 0.81, 0.645], ["Y", 0.8526, 0.9883, 0.9368], ["Y", 0.5236, 0.1958, 0.6735], ["O", 0.2539, 0.8504, 0.8048], ["O", 0.0333, 0.0274, 0.7546], ["Y", 0.1719, 0.0014, 0.796], ["Y", 0.3509, 0.3413, 0.9331], ["Y", 0.4473, 0.837, 0.8072], ["O", 0.8331, 0.6647, 0.6428], ["O", 0.3313, 0.6649, 0.963], ["Y", 0.0004, 0.7866, 0.8622], ["O", 0.3122, 0.4048, 0.8591], ["O", 0.6691, 0.9433, 0.9085], ["O", 0.5874, 0.3491, 0.7154], ["O", 0.7118, 0.7311, 0.7541], ["Mg", 0.9765, 0.642, 0.6663], ["Y", 0.7612, 0.7545, 0.8026], ["Y", 0.1746, 0.6863, 0.9303], ["O", 0.5183, 0.8385, 0.761], ["Mg", 0.498, 0.6777, 0.665], ["O", 0.6789, 0.8333, 0.9648], ["Y", 0.7328, 0.5068, 0.9311], ["Y", 0.2681, 0.5973, 0.8626], ["O", 0.0906, 0.4734, 0.8973], ["O", 0.7515, 0.9597, 0.804], ["O", 0.1756, 0.84, 0.9638], ["O", 0.2879, 0.0088, 0.7527], ["O", 0.595, 0.5321, 0.813], ["O", 0.3363, 0.9782, 0.6949]]}, "definitions": "The barrier for holes is the channel's valence edge less the insulator's, and that for electrons is the insulator's conduction edge less the channel's. By our own rule, the glass's valence edge passes over one filled level for every 20 anions, which in oxides usually puts it 0.2 to 0.7 eV under the highest, and with nitrogen can put it further. Its conduction edge passes over up to as many empty levels that are spread over fewer than ten atoms.", "run_times": ["r²SCAN and HSE06 on the channel's crystal (8 atoms): 8 s on 16 vCPUs (Intel Xeon).", "melt, quench and vibrations of the glass with PET-MAD, 6 runs (98 atoms): 1,147 to 1,421 s each on 4 vCPUs (AMD EPYC, Intel Xeon).", "r²SCAN relaxation of the glass in the DFT code, 6 runs (98 atoms): 162 to 300 s each on 16 vCPUs (AMD EPYC, Intel Xeon).", "levels of the glass in the DFT code, once with HSE06 and twice with dielectric-dependent PBE0, 6 runs (98 atoms): 188 to 278 s each on 16 vCPUs (AMD EPYC).", "melt and quench of the insulator on the channel with PET-MAD, 10 runs (273 atoms): 613 to 1,813 s each on 16 vCPUs (AMD EPYC, Intel Xeon).", "r²SCAN relaxation of the stack in the DFT code, 10 runs (369 atoms): 160 to 442 s each on 16 vCPUs (AMD EPYC, Intel Xeon)."]}